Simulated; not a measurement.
{"formula": "Y2O3", "space_group": "C2/m", "property": "point defect", "of": {"defect": "F on O's site", "site": ["O", "4i", 0.0291, 0, 0.6569]}, "method": {"name": "DD-RSH-CAM supercell at one k-point, with the atoms held where r²SCAN left them after a search in PBEsol, and corrected for its size", "program": "VASP 6.6.1, with our DFT code for the band gap and the permittivities, and pydefect 0.10.1 for the correction", "known_error": "Seventeen donors' levels were 0.19 eV from measured ones on average, but the six deeper than 0.1 eV were 0.4 off and the worst 1.7."}, "notes": ["Charges from +1 to −1 were calculated, in a supercell of 75 atoms whose images lie 10.2 Å apart. There, at one mean-value k-point, away from Γ, VASP relaxed eleven defect structures with PBEsol, and then, with r²SCAN, the best at each charge that the defect held. A relaxation stops, often at its first step in the second functional, once it is predicted to gain under 4 meV more in the first or 8 meV in the second, and that gain is counted. One that runs out of steps may have up to 50 meV left. The size correction (after Kumagai and Oba) uses a static permittivity of 17 to 26 by axis. Of three sites it is on the one that is lowest at a charge of +1, by 0.10 and 0.12 eV in PBEsol. Its other charges were started only there, and on another site its levels may differ. Of the five sites that O has, only three were calculated.", "VASP then ran DD-RSH-CAM on four of the defect's structures and on the perfect cell, with the atoms held. Those are the states that were stable in r²SCAN or might become so, and the hybrid hasn't tested any other charge. The valence-band top is the perfect cell's highest level, moved by r²SCAN's step from its k-point to the true top, and the gap of 6.9 eV is DD-RSH-CAM's by our DFT code. DD-RSH-CAM's share of exact exchange falls from 100% at short range to 25% at long range, which is the inverse of the crystal's electronic permittivity, and is half way between at 0.3 Å.", "Only the nearest neighbours are listed, so longer bonds may be left out.", "The remaining notes are on the crystal's structure and ground state.", "A real form can lie above another if it is made at high pressure or temperature. DFT can also misrank two forms, as r²SCAN puts rutile above anatase, and hcp Co above bcc.", "The gap in r²SCAN is typically 20 to 30% too narrow, by our tests."], "caution": "Some of these results are doubtful; see the notes after them.", "values": {"host_band_gap_eV": 6.93, "stable_charges": [1, 0, -1], "transition_levels": [{"charges": "+1/0", "above_valence_band_eV": 6.2, "below_conduction_band_eV": 0.72}, {"charges": "0/-1", "above_valence_band_eV": 6.36, "below_conduction_band_eV": 0.56}]}, "structure": {"cell": {"a": 13.947, "b": 3.489, "c": 8.613, "beta": 100.2}, "sites": [["Y", "4i", 0.1353, 0, 0.4875], ["Y", "4i", 0.1906, 0, 0.137], ["Y", "4i", 0.4671, 0, 0.1866], ["O", "2a", 0, 0, 0], ["O", "4i", 0.0291, 0, 0.6569], ["O", "4i", 0.2934, 0, 0.3767], ["O", "4i", 0.3254, 0, 0.0302], ["O", "4i", 0.3724, 0, 0.7177]], "relaxed_in": "r²SCAN", "starting_structure": "a calculated one from the Materials Project"}, "ground_state": {"method": "r²SCAN", "program": "our DFT code", "energy_above_hull_meV_per_atom": 34, "magnetic_order": "none"}, "notes_on_the_results": {"notes": ["As the Fermi level rises through the gap, the defect's charge goes from +1 to 0, then −1. (+1/0) lies 6.20 eV above the valence-band top and 0.72 eV below the conduction-band bottom. (0/−1) lies 6.36 eV above the valence-band top and 0.56 eV below the conduction-band bottom.", "Counting from the valence-band top, the study from r²SCAN's energies, in HSE06's gap of 5.6 eV, has (+1/0) at 5.25 eV; (0/−1) at 5.34 eV. That puts (+1/0) 0.35 eV and (0/−1) 0.26 eV below HSE06's conduction-band bottom.", "At a charge of +1, it has 4 Y at 2.30 to 2.65 Å and 1 O at 2.66 Å, where O had 4 Y at 2.20 to 2.41 Å and 1 O at 2.68 Å. At a charge of 0, with one unpaired electron and 68% of the atoms' spin on six Y, it has 4 Y at 2.29 to 2.73 Å and 1 O at 2.67 Å, where O had 4 Y at 2.20 to 2.41 Å and 1 O at 2.68 Å. At a charge of −1, it has 4 Y at 2.20 to 2.61 Å and 1 O at 2.77 Å, where O had 4 Y at 2.20 to 2.41 Å and 1 O at 2.68 Å, and lies 0.3 Å off the site.", "The charge 0 is stable by only 0.08 eV, which is within this method's error, so it may not be stable at all. In our tests on nine oxides of Zn, Cd or main-group metals, DD-RSH-CAM's gap was always wider than the measured one, by 0.7 eV on average. So this gap may be too wide, and levels may lie nearer one edge or both than is given.", "The remaining notes are on the crystal's structure and ground state.", "The crystal lies 34 meV per atom above another structure of this formula, a measured one (COD 1513300) in space group Ia-3."]}, "run_times": {"this_property": ["Our DFT code, r²SCAN DFPT permittivity and Born charges with their ground state (15 atoms, 60 k-points, further k-points of its own for the field's response): 17 s on 4 vCPUs (AMD EPYC).", "Our DFT code, RPA@r²SCAN dielectric matrix at one q-point with its ground state (15 atoms, 3 k-points, 860 empty bands, 150 eV screening cutoff): 9 s on 16 vCPUs (AMD EPYC).", "Our DFT code, DD-RSH-CAM single point (15 atoms, 36 k-points): 32 s on 16 vCPUs (AMD EPYC).", "Our DFT code, DD-RSH-CAM's screened stand-in single point with band energies (15 atoms, 36 k-points, bands at 3 k-points): 73 s on 16 vCPUs (AMD EPYC).", "Our DFT code, r²SCAN single point (15 atoms, 60 k-points): 8 s on 4 vCPUs (AMD EPYC).", "Our DFT code, HSE06 single point with band energies (15 atoms, 36 k-points, bands at 3 k-points): 51 s on 16 vCPUs (AMD EPYC).", "Our DFT code, r²SCAN single point with band energies (15 atoms, 108 k-points, bands at 4 k-points): 9 s on 4 vCPUs (AMD EPYC).", "Our DFT code, r²SCAN DFPT Γ-point phonons, permittivity and Born charges with their ground state (15 atoms, 60 k-points, further k-points of its own for the field's response): 31 s on 16 vCPUs (Intel Xeon).", "pydefect, finite-size charge corrections, 17 runs: 2 to 4 s each on 4 vCPUs, summing to 43 s.", "Its runs, timed or not, include those on the perfect crystal, and the semilocal search for the defect's structures."]}}